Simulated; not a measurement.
{"material": "amorphous Ga₀.₆Dy₀.₄O₁.₅ on GaN", "family": "amorphous insulators on GaN and silicon carbide", "design": {"channel": "GaN", "host": "Ga", "guest": "Dy", "share": 0.4, "nitrogen": 0}, "what": "one periodic stack of amorphous Ga₀.₆Dy₀.₄O₁.₅ and GaN(0001), with two interfaces", "formula": "Dy19Ga149H18N120O81", "method": "Quenched from the melt with the learned potential PET-MAD, and partly relaxed in r²SCAN (our DFT code) with the channel's inner planes held. The barriers use this stack's line-up, HSE06 edges for the channel, and dielectric-dependent PBE0 edges for the vibrating glass. The channel is two mirrored halves, whose backs are capped with hydrogen and face each other across a gap.", "check_against_measurements": {"summary": "Barriers for holes were compared with 18 photoemission values from three groups, mostly of simple oxides on GaN. A change of insulator within one group's values was 0.63 eV off, against 1.03 eV for predicting no change, but among the metal oxides alone it was hardly better than predicting no change. Barriers for electrons failed the same check (1.6 eV off, no better than no change), and oxynitrides, the interface's own dipole and the other properties are unchecked.", "properties": {"barrier for holes": {"bar": "missed, with an error in a change of 0.63 eV, where 0.5 was allowed and predicting no change gives 1.03", "least_change_taken_as_resolved": "0.65 eV"}}, "failed": {"barrier for electrons": "an error in a change of 1.63 eV, against a bar of 0.50 and 1.60 for predicting no change"}}, "known_limit": "Against 12 measured cases on GaN and SiC, ten of this method's conduction edges were within about 0.8 eV, as often high as low. MgO's was about 3 eV too low, and that of an oxide of Al and Ti 1.5 eV too high. So a change in the barrier for electrons between insulators was no better than predicting none. Where our DFT code holds a lanthanide's 4f shell in the core, it uses pslibrary's PAW files with an added f projector. That projector was set by agreement with VASP, so a repeat in VASP isn't wholly independent.", "caveats": ["The learned potential treated Dy as Y. DFT has Dy with its 4f shell in the core, so the edges leave out any 4f levels.", "By our own rule, a cell is partly crystallised if its cations' strongest Bragg peak is over half a perfect crystal's. Glassy ones have 0.15 to 0.4 of it, and some lie between.", "The hybrid's gaps of these glasses can miss those of real films by about 2 eV either way. Silica's is 9.9 eV against a measured 8.9 (Afanas'ev and Stesmans, 2000), and MgO's barriers on GaN are 2.3 eV for holes and 0.1 for electrons, against a measured 1.2 and 2.8 (Supardan and colleagues, 2019)."], "against_photoemission": "This very pair wasn't compared. In the check's Ga₂O₃ on GaN, the insulator's conduction edge over the channel's valence edge is 0.38 eV below one group's measured value, and the barrier for holes is within 0.1 eV of one group's measured value. This design may miss by another amount.", "quench_ps": 13.8, "partly_crystallised": false, "strongest_bragg_peak_of_the_cations": 0.193, "barriers_ev": {"electrons": 0.557, "holes": 1.501}, "r2scan_gap_at_one_k_point_ev": 2.246, "largest_force_left_ev_angstrom": 0.121, "structure_from_learned_potential": {"lattice_angstrom": [[9.567, 5.524, 0.0], [-9.567, 5.524, 0.0], [0.0, 0.0, 47.468]], "sites_fractional": [["Ga", 0.0041, 0.4975, 0.59], ["Ga", 0.1701, 0.8342, 0.5892], ["Ga", 0.0031, 0.9981, 0.5923], ["Ga", 0.1719, 0.3319, 0.5898], ["Ga", 0.3365, 0.6677, 0.59], ["Ga", 0.3367, 0.1672, 0.5892], ["Ga", 0.5042, 0.504, 0.5904], ["Ga", 0.669, 0.8317, 0.5904], ["Ga", 0.5046, 0.0022, 0.591], ["Ga", 0.6669, 0.3327, 0.5928], ["Ga", 0.8396, 0.6636, 0.5952], ["Ga", 0.8379, 0.1695, 0.5892], ["N", 0.1698, 0.6667, 0.5772], ["N", 0.3359, 0.0003, 0.5766], ["N", 0.1677, 0.1631, 0.5771], ["N", 0.3372, 0.5017, 0.5772], ["N", 0.5029, 0.8335, 0.5772], ["N", 0.5029, 0.3364, 0.5776], ["N", 0.6749, 0.6666, 0.5784], ["N", 0.8361, 0.9988, 0.5778], ["N", 0.6703, 0.1701, 0.5774], ["N", 0.836, 0.4981, 0.5787], ["N", 0.0006, 0.8306, 0.5783], ["N", 0.0065, 0.3342, 0.5763], ["Ga", 0.1669, 0.6663, 0.536], ["Ga", 0.3337, 0.9999, 0.5359], ["Ga", 0.1662, 0.1655, 0.5362], ["Ga", 0.3339, 0.5, 0.5361], ["Ga", 0.5004, 0.8335, 0.5363], ["Ga", 0.501, 0.334, 0.5365], ["Ga", 0.6688, 0.6668, 0.537], ["Ga", 0.834, 0.9998, 0.5366], ["Ga", 0.6668, 0.1676, 0.5365], ["Ga", 0.8331, 0.5, 0.5373], ["Ga", 0.9991, 0.8325, 0.537], ["Ga", 0.0008, 0.3337, 0.5358], ["N", 0.0, 0.5, 0.5229], ["N", 0.1667, 0.8333, 0.5229], ["N", 0.0, 0.0, 0.5229], ["N", 0.1667, 0.3333, 0.5229], ["N", 0.3333, 0.6667, 0.5229], ["N", 0.3333, 0.1667, 0.5229], ["N", 0.5, 0.5, 0.5229], ["N", 0.6667, 0.8333, 0.5229], ["N", 0.5, 0.0, 0.5229], ["N", 0.6667, 0.3333, 0.5229], ["N", 0.8333, 0.6667, 0.5229], ["N", 0.8333, 0.1667, 0.5229], ["Ga", 0.0, 0.5, 0.4817], ["Ga", 0.1667, 0.8333, 0.4817], ["Ga", 0.0, 0.0, 0.4817], ["Ga", 0.1667, 0.3333, 0.4817], ["Ga", 0.3333, 0.6667, 0.4817], ["Ga", 0.3333, 0.1667, 0.4817], ["Ga", 0.5, 0.5, 0.4817], ["Ga", 0.6667, 0.8333, 0.4817], ["Ga", 0.5, 0.0, 0.4817], ["Ga", 0.6667, 0.3333, 0.4817], ["Ga", 0.8333, 0.6667, 0.4817], ["Ga", 0.8333, 0.1667, 0.4817], ["N", 0.1667, 0.6667, 0.4682], ["N", 0.3333, 1.0, 0.4682], ["N", 0.1667, 0.1667, 0.4682], ["N", 0.3333, 0.5, 0.4682], ["N", 0.5, 0.8333, 0.4682], ["N", 0.5, 0.3333, 0.4682], ["N", 0.6667, 0.6667, 0.4682], ["N", 0.8333, 1.0, 0.4682], ["N", 0.6667, 0.1667, 0.4682], ["N", 0.8333, 0.5, 0.4682], ["N", 0.0, 0.8333, 0.4682], ["N", 1.0, 0.3333, 0.4682], ["Ga", 0.1667, 0.6667, 0.4269], ["Ga", 0.3333, 1.0, 0.4269], ["Ga", 0.1667, 0.1667, 0.4269], ["Ga", 0.3333, 0.5, 0.4269], ["Ga", 0.5, 0.8333, 0.4269], ["Ga", 0.5, 0.3333, 0.4269], ["Ga", 0.6667, 0.6667, 0.4269], ["Ga", 0.8333, 1.0, 0.4269], ["Ga", 0.6667, 0.1667, 0.4269], ["Ga", 0.8333, 0.5, 0.4269], ["Ga", 0.0, 0.8333, 0.4269], ["Ga", 1.0, 0.3333, 0.4269], ["N", 0.0, 0.5, 0.4135], ["N", 0.1667, 0.8333, 0.4135], ["N", 0.0, 0.0, 0.4135], ["N", 0.1667, 0.3333, 0.4135], ["N", 0.3333, 0.6667, 0.4135], ["N", 0.3333, 0.1667, 0.4135], ["N", 0.5, 0.5, 0.4135], ["N", 0.6667, 0.8333, 0.4135], ["N", 0.5, 0.0, 0.4135], ["N", 0.6667, 0.3333, 0.4135], ["N", 0.8333, 0.6667, 0.4135], ["N", 0.8333, 0.1667, 0.4135], ["Ga", 0.0, 0.5, 0.3722], ["Ga", 0.1667, 0.8333, 0.3722], ["Ga", 0.0, 0.0, 0.3722], ["Ga", 0.1667, 0.3333, 0.3722], ["Ga", 0.3333, 0.6667, 0.3722], ["Ga", 0.3333, 0.1667, 0.3722], ["Ga", 0.5, 0.5, 0.3722], ["Ga", 0.6667, 0.8333, 0.3722], ["Ga", 0.5, 0.0, 0.3722], ["Ga", 0.6667, 0.3333, 0.3722], ["Ga", 0.8333, 0.6667, 0.3722], ["Ga", 0.8333, 0.1667, 0.3722], ["N", 0.1667, 0.6667, 0.3587], ["N", 0.3333, 1.0, 0.3587], ["N", 0.1667, 0.1667, 0.3587], ["N", 0.3333, 0.5, 0.3587], ["N", 0.5, 0.8333, 0.3587], ["N", 0.5, 0.3333, 0.3587], ["N", 0.6667, 0.6667, 0.3587], ["N", 0.8333, 1.0, 0.3587], ["N", 0.6667, 0.1667, 0.3587], ["N", 0.8333, 0.5, 0.3587], ["N", 0.0, 0.8333, 0.3587], ["N", 1.0, 0.3333, 0.3587], ["H", 0.3333, 1.0, 0.3373], ["H", 0.1667, 0.1667, 0.3373], ["H", 0.3333, 0.5, 0.3373], ["H", 0.5, 0.8333, 0.3373], ["H", 0.6667, 0.6667, 0.3373], ["H", 0.6667, 0.1667, 0.3373], ["H", 0.8333, 0.5, 0.3373], ["H", 0.0, 0.8333, 0.3373], ["H", 1.0, 0.3333, 0.3373], ["Ga", 0.0068, 0.5023, 0.9995], ["Ga", 0.1636, 0.8331, 0.0021], ["Ga", 0.9965, 0.0013, 0.0004], ["Ga", 0.1644, 0.3306, 0.9983], ["Ga", 0.3351, 0.667, 0.0013], ["Ga", 0.3321, 0.1669, 0.0002], ["Ga", 0.4954, 0.4939, 0.998], ["Ga", 0.6679, 0.8365, 0.9991], ["Ga", 0.4998, 0.0013, 0.0019], ["Ga", 0.6703, 0.3376, 0.0026], ["Ga", 0.8316, 0.6658, 0.9984], ["Ga", 0.8315, 0.1704, 0.999], ["N", 0.1687, 0.6691, 0.0142], ["N", 0.3315, 0.0012, 0.0142], ["N", 0.1657, 0.1659, 0.0135], ["N", 0.3329, 0.4983, 0.0129], ["N", 0.5017, 0.8345, 0.0139], ["N", 0.4981, 0.3321, 0.0134], ["N", 0.6631, 0.6636, 0.0118], ["N", 0.8325, 0.0033, 0.0135], ["N", 0.6654, 0.1674, 0.0144], ["N", 0.8401, 0.5056, 0.0139], ["N", 0.9956, 0.8326, 0.0131], ["N", 0.0001, 0.3335, 0.0131], ["Ga", 0.1666, 0.6664, 0.055], ["Ga", 0.3333, 0.0005, 0.0551], ["Ga", 0.1666, 0.1669, 0.0544], ["Ga", 0.3335, 0.4992, 0.0541], ["Ga", 0.5007, 0.8333, 0.0548], ["Ga", 0.4994, 0.3333, 0.0546], ["Ga", 0.666, 0.6658, 0.0536], ["Ga", 0.8331, 0.0007, 0.0544], ["Ga", 0.6673, 0.1667, 0.0551], ["Ga", 0.8353, 0.5017, 0.0546], ["Ga", 0.9985, 0.8329, 0.0545], ["Ga", 0.0003, 0.3333, 0.0541], ["N", 0.0, 0.5, 0.0682], ["N", 0.1667, 0.8333, 0.0682], ["N", 0.0, 0.0, 0.0682], ["N", 0.1667, 0.3333, 0.0682], ["N", 0.3333, 0.6667, 0.0682], ["N", 0.3333, 0.1667, 0.0682], ["N", 0.5, 0.5, 0.0682], ["N", 0.6667, 0.8333, 0.0682], ["N", 0.5, 0.0, 0.0682], ["N", 0.6667, 0.3333, 0.0682], ["N", 0.8333, 0.6667, 0.0682], ["N", 0.8333, 0.1667, 0.0682], ["Ga", 0.0, 0.5, 0.1094], ["Ga", 0.1667, 0.8333, 0.1094], ["Ga", 0.0, 0.0, 0.1094], ["Ga", 0.1667, 0.3333, 0.1094], ["Ga", 0.3333, 0.6667, 0.1094], ["Ga", 0.3333, 0.1667, 0.1094], ["Ga", 0.5, 0.5, 0.1094], ["Ga", 0.6667, 0.8333, 0.1094], ["Ga", 0.5, 0.0, 0.1094], ["Ga", 0.6667, 0.3333, 0.1094], ["Ga", 0.8333, 0.6667, 0.1094], ["Ga", 0.8333, 0.1667, 0.1094], ["N", 0.1667, 0.6667, 0.1229], ["N", 0.3333, 1.0, 0.1229], ["N", 0.1667, 0.1667, 0.1229], ["N", 0.3333, 0.5, 0.1229], ["N", 0.5, 0.8333, 0.1229], ["N", 0.5, 0.3333, 0.1229], ["N", 0.6667, 0.6667, 0.1229], ["N", 0.8333, 1.0, 0.1229], ["N", 0.6667, 0.1667, 0.1229], ["N", 0.8333, 0.5, 0.1229], ["N", 0.0, 0.8333, 0.1229], ["N", 1.0, 0.3333, 0.1229], ["Ga", 0.1667, 0.6667, 0.1641], ["Ga", 0.3333, 1.0, 0.1641], ["Ga", 0.1667, 0.1667, 0.1641], ["Ga", 0.3333, 0.5, 0.1641], ["Ga", 0.5, 0.8333, 0.1641], ["Ga", 0.5, 0.3333, 0.1641], ["Ga", 0.6667, 0.6667, 0.1641], ["Ga", 0.8333, 1.0, 0.1641], ["Ga", 0.6667, 0.1667, 0.1641], ["Ga", 0.8333, 0.5, 0.1641], ["Ga", 0.0, 0.8333, 0.1641], ["Ga", 1.0, 0.3333, 0.1641], ["N", 0.0, 0.5, 0.1776], ["N", 0.1667, 0.8333, 0.1776], ["N", 0.0, 0.0, 0.1776], ["N", 0.1667, 0.3333, 0.1776], ["N", 0.3333, 0.6667, 0.1776], ["N", 0.3333, 0.1667, 0.1776], ["N", 0.5, 0.5, 0.1776], ["N", 0.6667, 0.8333, 0.1776], ["N", 0.5, 0.0, 0.1776], ["N", 0.6667, 0.3333, 0.1776], ["N", 0.8333, 0.6667, 0.1776], ["N", 0.8333, 0.1667, 0.1776], ["Ga", 0.0, 0.5, 0.2189], ["Ga", 0.1667, 0.8333, 0.2189], ["Ga", 0.0, 0.0, 0.2189], ["Ga", 0.1667, 0.3333, 0.2189], ["Ga", 0.3333, 0.6667, 0.2189], ["Ga", 0.3333, 0.1667, 0.2189], ["Ga", 0.5, 0.5, 0.2189], ["Ga", 0.6667, 0.8333, 0.2189], ["Ga", 0.5, 0.0, 0.2189], ["Ga", 0.6667, 0.3333, 0.2189], ["Ga", 0.8333, 0.6667, 0.2189], ["Ga", 0.8333, 0.1667, 0.2189], ["N", 0.1667, 0.6667, 0.2323], ["N", 0.3333, 1.0, 0.2323], ["N", 0.1667, 0.1667, 0.2323], ["N", 0.3333, 0.5, 0.2323], ["N", 0.5, 0.8333, 0.2323], ["N", 0.5, 0.3333, 0.2323], ["N", 0.6667, 0.6667, 0.2323], ["N", 0.8333, 1.0, 0.2323], ["N", 0.6667, 0.1667, 0.2323], ["N", 0.8333, 0.5, 0.2323], ["N", 0.0, 0.8333, 0.2323], ["N", 1.0, 0.3333, 0.2323], ["H", 0.3333, 1.0, 0.2538], ["H", 0.1667, 0.1667, 0.2538], ["H", 0.3333, 0.5, 0.2538], ["H", 0.5, 0.8333, 0.2538], ["H", 0.6667, 0.6667, 0.2538], ["H", 0.6667, 0.1667, 0.2538], ["H", 0.8333, 0.5, 0.2538], ["H", 0.0, 0.8333, 0.2538], ["H", 1.0, 0.3333, 0.2538], ["O", 0.2489, 0.353, 0.7759], ["O", 0.9772, 0.0857, 0.8879], ["O", 0.1458, 0.9674, 0.9102], ["Ga", 0.8155, 0.9989, 0.7172], ["Ga", 0.4336, 0.503, 0.8853], ["Dy", 0.6034, 0.9828, 0.8218], ["Ga", 0.9523, 0.4846, 0.8849], ["O", 0.176, 0.8526, 0.9623], ["O", 0.664, 0.0382, 0.9092], ["O", 0.8564, 0.7577, 0.7982], ["Ga", 0.0269, 0.6604, 0.7138], ["Dy", 0.8402, 0.0264, 0.9337], ["O", 0.4815, 0.9077, 0.7848], ["Dy", 0.4755, 0.0745, 0.7597], ["O", 0.5019, 0.5186, 0.6304], ["O", 0.4126, 0.1506, 0.7198], ["O", 0.5949, 0.7238, 0.7889], ["Ga", 0.5046, 0.3652, 0.6476], ["Dy", 0.0857, 0.8657, 0.7694], ["O", 0.3503, 0.3047, 0.6727], ["O", 0.1596, 0.4554, 0.7263], ["O", 0.8715, 0.4971, 0.8076], ["O", 0.4735, 0.8995, 0.731], ["O", 0.3253, 0.6782, 0.9625], ["O", 0.2981, 0.3511, 0.907], ["Ga", 0.1575, 0.8111, 0.8974], ["O", 0.4847, 0.4732, 0.9582], ["O", 0.4387, 0.6374, 0.9093], ["O", 0.3154, 0.1587, 0.9597], ["O", 0.7403, 0.5859, 0.7509], ["O", 0.0049, 0.9929, 0.6314], ["O", 0.1746, 0.8811, 0.8616], ["Dy", 0.8313, 0.446, 0.7604], ["O", 0.2092, 0.0181, 0.6695], ["Dy", 0.0105, 0.2005, 0.7804], ["Dy", 0.8156, 0.0066, 0.6544], ["O", 0.999, 0.9983, 0.9611], ["O", 0.0671, 0.5739, 0.8482], ["Ga", 0.6841, 0.6144, 0.7852], ["Ga", 0.981, 0.3364, 0.7116], ["O", 0.9851, 0.6602, 0.8944], ["O", 0.8703, 0.6564, 0.6954], ["Ga", 0.8188, 0.9217, 0.8728], ["Ga", 0.0171, 0.4523, 0.8152], ["O", 0.6486, 0.2634, 0.7766], ["Dy", 0.686, 0.6572, 0.711], ["O", 0.3457, 0.4771, 0.8514], ["O", 0.6854, 0.8427, 0.9609], ["O", 0.8069, 0.164, 0.9609], ["Ga", 0.1522, 0.9981, 0.9479], ["Ga", 0.0225, 0.311, 0.6466], ["Dy", 0.2076, 0.4921, 0.9333], ["O", 0.5192, 0.7227, 0.6836], ["O", 0.1893, 0.8316, 0.6288], ["O", 0.5124, 0.2668, 0.9136], ["O", 0.1765, 0.3199, 0.6285], ["Ga", 0.3293, 0.8361, 0.9502], ["O", 0.1277, 0.8637, 0.7212], ["O", 0.823, 0.646, 0.9585], ["O", 0.5024, 0.0167, 0.6285], ["Ga", 0.1835, 0.1728, 0.6533], ["Ga", 0.454, 0.3194, 0.7044], ["O", 0.3788, 0.9246, 0.6791], ["O", 0.29, 0.0397, 0.7811], ["Ga", 0.1654, 0.5637, 0.7622], ["O", 0.9022, 0.4542, 0.7176], ["O", 0.0321, 0.4977, 0.629], ["O", 0.9315, 0.8693, 0.8559], ["Ga", 0.2314, 0.7215, 0.8305], ["O", 0.7738, 0.4298, 0.8618], ["Dy", 0.2965, 0.0304, 0.8276], ["Ga", 0.0949, 0.0048, 0.8746], ["Ga", 0.8051, 0.8893, 0.7817], ["Dy", 0.6488, 0.6659, 0.9351], ["O", 0.1381, 0.8013, 0.8111], ["O", 0.8678, 0.6607, 0.6336], ["O", 0.6166, 0.4318, 0.683], ["O", 0.3612, 0.6228, 0.7583], ["O", 0.6559, 0.3582, 0.6312], ["O", 0.9392, 0.3519, 0.6749], ["Ga", 0.4985, 0.675, 0.6463], ["Ga", 0.3473, 0.0014, 0.6444], ["O", 0.6672, 0.8967, 0.8547], ["Ga", 0.5186, 0.8047, 0.7591], ["O", 0.2075, 0.1458, 0.8499], ["O", 0.3463, 0.1727, 0.6285], ["O", 0.796, 0.0367, 0.7966], ["O", 0.8592, 0.1837, 0.6273], ["Dy", 0.9483, 0.6955, 0.8397], ["O", 0.8476, 0.8854, 0.6911], ["O", 0.7405, 0.8365, 0.906], ["O", 0.6904, 0.3538, 0.9647], ["O", 0.5228, 0.1282, 0.8313], ["O", 0.9859, 0.994, 0.7668], ["O", 0.1673, 0.3308, 0.9604], ["O", 0.6136, 0.5394, 0.8919], ["O", 0.6559, 0.8227, 0.6294], ["Dy", 0.6343, 0.1726, 0.937], ["O", 0.0696, 0.6562, 0.753], ["O", 0.336, 0.6665, 0.6307], ["O", 0.806, 0.4031, 0.9146], ["O", 0.034, 0.1755, 0.6717], ["O", 0.0276, 0.2984, 0.8264], ["O", 0.4807, 0.996, 0.9628], ["O", 0.7045, 0.85, 0.7428], ["Dy", 0.1298, 0.2945, 0.866], ["O", 0.0186, 0.5166, 0.9602], ["Ga", 0.3951, 0.313, 0.9352], ["Dy", 0.5145, 0.8436, 0.8896], ["Dy", 0.993, 0.8288, 0.6638], ["Ga", 0.2834, 0.9859, 0.7024], ["O", 0.0869, 0.6691, 0.676], ["Dy", 0.6531, 0.3438, 0.8207], ["Ga", 0.1763, 0.666, 0.6442], ["O", 0.3995, 0.826, 0.8462], ["O", 0.6998, 0.0233, 0.691], ["Ga", 0.8532, 0.4998, 0.949], ["O", 0.9196, 0.1742, 0.7329], ["O", 0.4632, 0.4598, 0.7262], ["O", 0.0657, 0.4152, 0.8951], ["O", 0.2121, 0.5877, 0.8034], ["Dy", 0.3849, 0.5219, 0.8062], ["Dy", 0.8341, 0.4777, 0.6648], ["O", 0.0001, 0.3979, 0.7748], ["Ga", 0.3084, 0.4451, 0.7417], ["Ga", 0.5137, 0.8877, 0.6941], ["O", 0.5627, 0.4706, 0.8078], ["O", 0.3123, 0.816, 0.9118], ["Ga", 0.6613, 0.4041, 0.8934]]}, "structure_after_r2scan": {"lattice_angstrom": [[9.567, 5.524, 0.0], [-9.567, 5.524, 0.0], [0.0, 0.0, 47.468]], "sites_fractional": [["Ga", 0.0031, 0.4974, 0.5903], ["Ga", 0.1691, 0.8343, 0.5895], ["Ga", 0.0018, 0.9981, 0.5925], ["Ga", 0.1708, 0.3319, 0.5901], ["Ga", 0.3354, 0.668, 0.5903], ["Ga", 0.3358, 0.1675, 0.5894], ["Ga", 0.5037, 0.5043, 0.5907], ["Ga", 0.6679, 0.8318, 0.5905], ["Ga", 0.5036, 0.0025, 0.5911], ["Ga", 0.6661, 0.3335, 0.5932], ["Ga", 0.8393, 0.6637, 0.5953], ["Ga", 0.8366, 0.1696, 0.5893], ["N", 0.169, 0.6668, 0.5774], ["N", 0.3351, 0.0006, 0.5768], ["N", 0.1668, 0.1634, 0.5773], ["N", 0.3365, 0.5021, 0.5775], ["N", 0.5018, 0.8337, 0.5774], ["N", 0.5022, 0.3368, 0.5778], ["N", 0.6743, 0.6669, 0.5786], ["N", 0.8352, 0.9989, 0.578], ["N", 0.6692, 0.1706, 0.5776], ["N", 0.8354, 0.4981, 0.5788], ["N", 0.0001, 0.831, 0.5784], ["N", 0.0057, 0.3344, 0.5765], ["Ga", 0.1669, 0.6666, 0.5361], ["Ga", 0.3337, 0.0001, 0.536], ["Ga", 0.1661, 0.1656, 0.5363], ["Ga", 0.3338, 0.5003, 0.5363], ["Ga", 0.5003, 0.8338, 0.5364], ["Ga", 0.5009, 0.3341, 0.5365], ["Ga", 0.6687, 0.6667, 0.5371], ["Ga", 0.8339, 0.9997, 0.5366], ["Ga", 0.6668, 0.1678, 0.5366], ["Ga", 0.8331, 0.5, 0.5373], ["Ga", 0.9989, 0.8326, 0.5371], ["Ga", 0.0009, 0.3337, 0.5359], ["N", 0.0, 0.5, 0.5229], ["N", 0.1667, 0.8333, 0.5229], ["N", 0.0, 0.0, 0.5229], ["N", 0.1667, 0.3333, 0.5229], ["N", 0.3333, 0.6667, 0.5229], ["N", 0.3333, 0.1667, 0.5229], ["N", 0.5, 0.5, 0.5229], ["N", 0.6667, 0.8333, 0.5229], ["N", 0.5, 0.0, 0.5229], ["N", 0.6667, 0.3333, 0.5229], ["N", 0.8333, 0.6667, 0.5229], ["N", 0.8333, 0.1667, 0.5229], ["Ga", 0.0, 0.5, 0.4817], ["Ga", 0.1667, 0.8333, 0.4817], ["Ga", 0.0, 0.0, 0.4817], ["Ga", 0.1667, 0.3333, 0.4817], ["Ga", 0.3333, 0.6667, 0.4817], ["Ga", 0.3333, 0.1667, 0.4817], ["Ga", 0.5, 0.5, 0.4817], ["Ga", 0.6667, 0.8333, 0.4817], ["Ga", 0.5, 0.0, 0.4817], ["Ga", 0.6667, 0.3333, 0.4817], ["Ga", 0.8333, 0.6667, 0.4817], ["Ga", 0.8333, 0.1667, 0.4817], ["N", 0.1667, 0.6667, 0.4682], ["N", 0.3333, 1.0, 0.4682], ["N", 0.1667, 0.1667, 0.4682], ["N", 0.3333, 0.5, 0.4682], ["N", 0.5, 0.8333, 0.4682], ["N", 0.5, 0.3333, 0.4682], ["N", 0.6667, 0.6667, 0.4682], ["N", 0.8333, 1.0, 0.4682], ["N", 0.6667, 0.1667, 0.4682], ["N", 0.8333, 0.5, 0.4682], ["N", 0.0, 0.8333, 0.4682], ["N", 1.0, 0.3333, 0.4682], ["Ga", 0.1667, 0.6667, 0.4269], ["Ga", 0.3333, 1.0, 0.4269], ["Ga", 0.1667, 0.1667, 0.4269], ["Ga", 0.3333, 0.5, 0.4269], ["Ga", 0.5, 0.8333, 0.4269], ["Ga", 0.5, 0.3333, 0.4269], ["Ga", 0.6667, 0.6667, 0.4269], ["Ga", 0.8333, 1.0, 0.4269], ["Ga", 0.6667, 0.1667, 0.4269], ["Ga", 0.8333, 0.5, 0.4269], ["Ga", 0.0, 0.8333, 0.4269], ["Ga", 1.0, 0.3333, 0.4269], ["N", 0.0, 0.5, 0.4135], ["N", 0.1667, 0.8333, 0.4135], ["N", 0.0, 0.0, 0.4135], ["N", 0.1667, 0.3333, 0.4135], ["N", 0.3333, 0.6667, 0.4135], ["N", 0.3333, 0.1667, 0.4135], ["N", 0.5, 0.5, 0.4135], ["N", 0.6667, 0.8333, 0.4135], ["N", 0.5, 0.0, 0.4135], ["N", 0.6667, 0.3333, 0.4135], ["N", 0.8333, 0.6667, 0.4135], ["N", 0.8333, 0.1667, 0.4135], ["Ga", 0.0, 0.5, 0.3722], ["Ga", 0.1667, 0.8333, 0.3722], ["Ga", 0.0, 0.0, 0.3722], ["Ga", 0.1667, 0.3333, 0.3722], ["Ga", 0.3333, 0.6667, 0.3722], ["Ga", 0.3333, 0.1667, 0.3722], ["Ga", 0.5, 0.5, 0.3722], ["Ga", 0.6667, 0.8333, 0.3722], ["Ga", 0.5, 0.0, 0.3722], ["Ga", 0.6667, 0.3333, 0.3722], ["Ga", 0.8333, 0.6667, 0.3722], ["Ga", 0.8333, 0.1667, 0.3722], ["N", 0.1667, 0.6667, 0.3587], ["N", 0.3333, 1.0, 0.3587], ["N", 0.1667, 0.1667, 0.3587], ["N", 0.3333, 0.5, 0.3587], ["N", 0.5, 0.8333, 0.3587], ["N", 0.5, 0.3333, 0.3587], ["N", 0.6667, 0.6667, 0.3587], ["N", 0.8333, 1.0, 0.3587], ["N", 0.6667, 0.1667, 0.3587], ["N", 0.8333, 0.5, 0.3587], ["N", 0.0, 0.8333, 0.3587], ["N", 1.0, 0.3333, 0.3587], ["H", 0.3333, 1.0, 0.3373], ["H", 0.1667, 0.1667, 0.3373], ["H", 0.3333, 0.5, 0.3373], ["H", 0.5, 0.8333, 0.3373], ["H", 0.6667, 0.6667, 0.3373], ["H", 0.6667, 0.1667, 0.3373], ["H", 0.8333, 0.5, 0.3373], ["H", 0.0, 0.8333, 0.3373], ["H", 1.0, 0.3333, 0.3373], ["Ga", 0.0024, 0.4997, 0.9996], ["Ga", 0.1613, 0.832, 0.0024], ["Ga", 0.9939, 0.0012, 0.0005], ["Ga", 0.1632, 0.3308, 0.9984], ["Ga", 0.3322, 0.6662, 0.001], ["Ga", 0.3297, 0.1654, 0.0002], ["Ga", 0.4922, 0.4919, 0.9982], ["Ga", 0.6654, 0.8352, 0.9994], ["Ga", 0.4984, 0.0014, 0.0023], ["Ga", 0.671, 0.3391, 0.0012], ["Ga", 0.8303, 0.6643, 0.9978], ["Ga", 0.8291, 0.1689, 0.9988], ["N", 0.1658, 0.6676, 0.0142], ["N", 0.3293, 0.0002, 0.0144], ["N", 0.1642, 0.1657, 0.0135], ["N", 0.3315, 0.4987, 0.013], ["N", 0.4992, 0.8335, 0.0138], ["N", 0.4973, 0.3307, 0.013], ["N", 0.6617, 0.6621, 0.0115], ["N", 0.8299, 0.0021, 0.0135], ["N", 0.6643, 0.1685, 0.0142], ["N", 0.8384, 0.5056, 0.0139], ["N", 0.9934, 0.8322, 0.013], ["N", 0.9978, 0.3318, 0.0131], ["Ga", 0.1662, 0.6662, 0.055], ["Ga", 0.333, 0.0006, 0.0552], ["Ga", 0.1663, 0.167, 0.0544], ["Ga", 0.3332, 0.4994, 0.0542], ["Ga", 0.5003, 0.8331, 0.0548], ["Ga", 0.4996, 0.3332, 0.0544], ["Ga", 0.666, 0.6656, 0.0535], ["Ga", 0.8328, 0.0007, 0.0544], ["Ga", 0.6672, 0.1672, 0.0548], ["Ga", 0.8349, 0.5017, 0.0546], ["Ga", 0.9981, 0.8327, 0.0544], ["Ga", 0.9997, 0.333, 0.0541], ["N", 0.0, 0.5, 0.0682], ["N", 0.1667, 0.8333, 0.0682], ["N", 0.0, 0.0, 0.0682], ["N", 0.1667, 0.3333, 0.0682], ["N", 0.3333, 0.6667, 0.0682], ["N", 0.3333, 0.1667, 0.0682], ["N", 0.5, 0.5, 0.0682], ["N", 0.6667, 0.8333, 0.0682], ["N", 0.5, 0.0, 0.0682], ["N", 0.6667, 0.3333, 0.0682], ["N", 0.8333, 0.6667, 0.0682], ["N", 0.8333, 0.1667, 0.0682], ["Ga", 0.0, 0.5, 0.1094], ["Ga", 0.1667, 0.8333, 0.1094], ["Ga", 0.0, 0.0, 0.1094], ["Ga", 0.1667, 0.3333, 0.1094], ["Ga", 0.3333, 0.6667, 0.1094], ["Ga", 0.3333, 0.1667, 0.1094], ["Ga", 0.5, 0.5, 0.1094], ["Ga", 0.6667, 0.8333, 0.1094], ["Ga", 0.5, 0.0, 0.1094], ["Ga", 0.6667, 0.3333, 0.1094], ["Ga", 0.8333, 0.6667, 0.1094], ["Ga", 0.8333, 0.1667, 0.1094], ["N", 0.1667, 0.6667, 0.1229], ["N", 0.3333, 1.0, 0.1229], ["N", 0.1667, 0.1667, 0.1229], ["N", 0.3333, 0.5, 0.1229], ["N", 0.5, 0.8333, 0.1229], ["N", 0.5, 0.3333, 0.1229], ["N", 0.6667, 0.6667, 0.1229], ["N", 0.8333, 1.0, 0.1229], ["N", 0.6667, 0.1667, 0.1229], ["N", 0.8333, 0.5, 0.1229], ["N", 0.0, 0.8333, 0.1229], ["N", 1.0, 0.3333, 0.1229], ["Ga", 0.1667, 0.6667, 0.1641], ["Ga", 0.3333, 1.0, 0.1641], ["Ga", 0.1667, 0.1667, 0.1641], ["Ga", 0.3333, 0.5, 0.1641], ["Ga", 0.5, 0.8333, 0.1641], ["Ga", 0.5, 0.3333, 0.1641], ["Ga", 0.6667, 0.6667, 0.1641], ["Ga", 0.8333, 1.0, 0.1641], ["Ga", 0.6667, 0.1667, 0.1641], ["Ga", 0.8333, 0.5, 0.1641], ["Ga", 0.0, 0.8333, 0.1641], ["Ga", 1.0, 0.3333, 0.1641], ["N", 0.0, 0.5, 0.1776], ["N", 0.1667, 0.8333, 0.1776], ["N", 0.0, 0.0, 0.1776], ["N", 0.1667, 0.3333, 0.1776], ["N", 0.3333, 0.6667, 0.1776], ["N", 0.3333, 0.1667, 0.1776], ["N", 0.5, 0.5, 0.1776], ["N", 0.6667, 0.8333, 0.1776], ["N", 0.5, 0.0, 0.1776], ["N", 0.6667, 0.3333, 0.1776], ["N", 0.8333, 0.6667, 0.1776], ["N", 0.8333, 0.1667, 0.1776], ["Ga", 0.0, 0.5, 0.2189], ["Ga", 0.1667, 0.8333, 0.2189], ["Ga", 0.0, 0.0, 0.2189], ["Ga", 0.1667, 0.3333, 0.2189], ["Ga", 0.3333, 0.6667, 0.2189], ["Ga", 0.3333, 0.1667, 0.2189], ["Ga", 0.5, 0.5, 0.2189], ["Ga", 0.6667, 0.8333, 0.2189], ["Ga", 0.5, 0.0, 0.2189], ["Ga", 0.6667, 0.3333, 0.2189], ["Ga", 0.8333, 0.6667, 0.2189], ["Ga", 0.8333, 0.1667, 0.2189], ["N", 0.1667, 0.6667, 0.2323], ["N", 0.3333, 1.0, 0.2323], ["N", 0.1667, 0.1667, 0.2323], ["N", 0.3333, 0.5, 0.2323], ["N", 0.5, 0.8333, 0.2323], ["N", 0.5, 0.3333, 0.2323], ["N", 0.6667, 0.6667, 0.2323], ["N", 0.8333, 1.0, 0.2323], ["N", 0.6667, 0.1667, 0.2323], ["N", 0.8333, 0.5, 0.2323], ["N", 0.0, 0.8333, 0.2323], ["N", 1.0, 0.3333, 0.2323], ["H", 0.3333, 1.0, 0.2538], ["H", 0.1667, 0.1667, 0.2538], ["H", 0.3333, 0.5, 0.2538], ["H", 0.5, 0.8333, 0.2538], ["H", 0.6667, 0.6667, 0.2538], ["H", 0.6667, 0.1667, 0.2538], ["H", 0.8333, 0.5, 0.2538], ["H", 0.0, 0.8333, 0.2538], ["H", 1.0, 0.3333, 0.2538], ["O", 0.2427, 0.3504, 0.7761], ["O", 0.9568, 0.0662, 0.8866], ["O", 0.1222, 0.9506, 0.9109], ["Ga", 0.813, 0.9949, 0.7172], ["Ga", 0.4177, 0.4975, 0.8861], ["Dy", 0.5997, 0.984, 0.822], ["Ga", 0.9438, 0.4719, 0.8853], ["O", 0.1717, 0.8514, 0.9625], ["O", 0.6585, 0.0391, 0.9086], ["O", 0.8459, 0.7503, 0.7974], ["Ga", 0.0236, 0.6579, 0.7144], ["Dy", 0.8272, 0.0182, 0.9334], ["O", 0.4787, 0.9059, 0.7852], ["Dy", 0.4679, 0.0701, 0.7604], ["O", 0.4998, 0.5182, 0.6307], ["O", 0.4071, 0.1501, 0.7206], ["O", 0.5841, 0.7172, 0.7885], ["Ga", 0.5007, 0.3636, 0.6478], ["Dy", 0.0858, 0.8656, 0.7703], ["O", 0.346, 0.3032, 0.673], ["O", 0.1522, 0.4519, 0.7267], ["O", 0.8612, 0.4846, 0.8074], ["O", 0.4704, 0.8957, 0.7314], ["O", 0.3198, 0.678, 0.9621], ["O", 0.2842, 0.3405, 0.9066], ["Ga", 0.1467, 0.8, 0.9005], ["O", 0.4806, 0.4681, 0.9584], ["O", 0.4117, 0.6294, 0.9086], ["O", 0.3077, 0.1545, 0.9597], ["O", 0.7301, 0.5779, 0.7503], ["O", 0.0023, 0.9913, 0.6317], ["O", 0.1377, 0.8431, 0.8635], ["Dy", 0.8221, 0.4405, 0.7605], ["O", 0.2054, 0.0162, 0.6701], ["Dy", 0.0053, 0.1963, 0.7805], ["Dy", 0.8131, 0.0053, 0.6545], ["O", 0.992, 0.9988, 0.9611], ["O", 0.0472, 0.5618, 0.8496], ["Ga", 0.6718, 0.6091, 0.7841], ["Ga", 0.9751, 0.3322, 0.7116], ["O", 0.003, 0.6283, 0.9089], ["O", 0.8679, 0.6549, 0.6958], ["Ga", 0.7942, 0.9032, 0.8726], ["Ga", 0.0064, 0.4404, 0.8158], ["O", 0.6415, 0.2562, 0.7772], ["Dy", 0.6812, 0.6541, 0.7106], ["O", 0.3339, 0.4627, 0.8512], ["O", 0.6793, 0.8384, 0.9611], ["O", 0.8004, 0.1578, 0.9608], ["Ga", 0.1436, 0.9944, 0.9482], ["Ga", 0.0187, 0.31, 0.6467], ["Dy", 0.1895, 0.4892, 0.9333], ["O", 0.5164, 0.7205, 0.6839], ["O", 0.186, 0.8305, 0.6292], ["O", 0.5005, 0.2608, 0.9137], ["O", 0.1722, 0.3174, 0.6287], ["Ga", 0.3281, 0.8391, 0.9506], ["O", 0.1309, 0.8616, 0.7227], ["O", 0.8217, 0.6475, 0.9576], ["O", 0.4983, 0.0143, 0.6287], ["Ga", 0.1796, 0.171, 0.6535], ["Ga", 0.4489, 0.3191, 0.7047], ["O", 0.3786, 0.9265, 0.6795], ["O", 0.288, 0.0312, 0.7844], ["Ga", 0.1549, 0.5578, 0.763], ["O", 0.897, 0.4506, 0.7178], ["O", 0.0303, 0.4968, 0.6293], ["O", 0.8998, 0.8347, 0.8589], ["Ga", 0.2134, 0.7091, 0.8325], ["O", 0.7645, 0.4448, 0.8612], ["Dy", 0.2924, 0.0071, 0.8312], ["Ga", 0.0683, 0.9778, 0.8748], ["Ga", 0.801, 0.8864, 0.7813], ["Dy", 0.6419, 0.6588, 0.9364], ["O", 0.124, 0.7895, 0.8116], ["O", 0.8667, 0.6588, 0.6338], ["O", 0.6128, 0.4314, 0.6836], ["O", 0.3503, 0.6197, 0.7593], ["O", 0.6531, 0.3578, 0.6318], ["O", 0.934, 0.3491, 0.6751], ["Ga", 0.496, 0.6746, 0.6464], ["Ga", 0.3438, 0.9998, 0.6446], ["O", 0.6433, 0.8756, 0.8535], ["Ga", 0.5121, 0.8002, 0.7596], ["O", 0.1901, 0.1171, 0.8509], ["O", 0.3433, 0.1714, 0.6289], ["O", 0.7917, 0.0314, 0.7974], ["O", 0.8562, 0.182, 0.6274], ["Dy", 0.9274, 0.681, 0.8365], ["O", 0.8451, 0.8824, 0.6911], ["O", 0.7105, 0.8265, 0.906], ["O", 0.7009, 0.3616, 0.9636], ["O", 0.5215, 0.1278, 0.8335], ["O", 0.9838, 0.9912, 0.7673], ["O", 0.1722, 0.3358, 0.9606], ["O", 0.5971, 0.5334, 0.894], ["O", 0.6537, 0.8218, 0.6296], ["Dy", 0.6295, 0.1737, 0.937], ["O", 0.0597, 0.6509, 0.7539], ["O", 0.3338, 0.6668, 0.6311], ["O", 0.7908, 0.3887, 0.9127], ["O", 0.0299, 0.1735, 0.6719], ["O", 0.02, 0.2881, 0.8265], ["O", 0.4791, 0.9977, 0.9634], ["O", 0.7017, 0.8469, 0.743], ["Dy", 0.1199, 0.2762, 0.8665], ["O", 0.0149, 0.5068, 0.9606], ["Ga", 0.3829, 0.3089, 0.9353], ["Dy", 0.5051, 0.8423, 0.8905], ["Dy", 0.9902, 0.8266, 0.6639], ["Ga", 0.281, 0.985, 0.7026], ["O", 0.0849, 0.669, 0.6766], ["Dy", 0.6415, 0.3398, 0.8207], ["Ga", 0.1732, 0.6651, 0.6446], ["O", 0.3804, 0.8392, 0.846], ["O", 0.6973, 0.0201, 0.6912], ["Ga", 0.8647, 0.5107, 0.9451], ["O", 0.9149, 0.1701, 0.7331], ["O", 0.4569, 0.4609, 0.7261], ["O", 0.0503, 0.3924, 0.8942], ["O", 0.1999, 0.5793, 0.8052], ["Dy", 0.3757, 0.5164, 0.8066], ["Dy", 0.8303, 0.4757, 0.6652], ["O", 0.9914, 0.3914, 0.775], ["Ga", 0.3023, 0.4449, 0.742], ["Ga", 0.5108, 0.8857, 0.6944], ["O", 0.5534, 0.4665, 0.8071], ["O", 0.3195, 0.8385, 0.912], ["Ga", 0.6473, 0.3991, 0.8932]]}, "definitions": "The barrier for holes is the channel's valence edge less the insulator's, and that for electrons is the insulator's conduction edge less the channel's. By our own rule, the glass's valence edge passes over one filled level for every 20 anions, which in oxides usually puts it 0.2 to 0.7 eV under the highest, and with nitrogen can put it further. Its conduction edge passes over up to as many empty levels that are spread over fewer than ten atoms.", "run_times": ["r²SCAN and HSE06 on the channel's crystal in our DFT code (4 atoms): 11 s on 16 vCPUs (Intel Xeon).", "melt, quench and vibrations of the glass with PET-MAD, 6 runs (110 atoms): 1,735 to 2,980 s each on 4 vCPUs (AMD EPYC).", "r²SCAN relaxation of the glass in our DFT code, 6 runs (110 atoms): 299 to 1,157 s each on 16 vCPUs (Intel Xeon).", "levels of the glass in our DFT code, once with HSE06 and twice with dielectric-dependent PBE0, 6 runs (110 atoms): 525 to 899 s each on 16 vCPUs (Intel Xeon).", "melt and quench of the insulator on the channel with PET-MAD, 10 runs (297 atoms): 724 to 2,977 s each on 16 vCPUs (AMD EPYC, Intel Xeon).", "r²SCAN relaxation of the stack in our DFT code, 10 runs (387 atoms): 393 to 1,155 s each on 16 vCPUs (Intel Xeon)."]}